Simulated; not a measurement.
{"formula": "BaYAgTe3", "space_group": "P2_1/m", "property": "spin–orbit splittings at the band edges", "method": {"name": "r²SCAN with spin–orbit coupling", "program": "dft", "known_error": "In our tests on 11 semiconductors with no atom heavier than tellurium, r²SCAN's split-off energies were typically 5% under the measured ones (in Carrier and Wei, arXiv:cond-mat/0403409), while its gaps are usually too narrow, and its spin splittings have had only one test against measurement (Sakano et al., arXiv:1205.3005)."}, "notes": ["The bands, and so the gap, were made self-consistent with spin–orbit coupling, with no atom moved.", "The crystal has an inversion, which with time reversal keeps every level twofold, so no band's spins are split.", "Coordinates of k are in the reciprocal axes of the conventional cell.", "The remaining notes are on the crystal's structure and ground state.", "r²SCAN+rVV10 puts Cu's and Ag's filled d levels too high, so such a compound's gap is typically 0.6 to 1.1 eV too narrow, and can close.", "With spin–orbit coupling a gap in r²SCAN+rVV10 is usually too narrow, so it needn't be nearer the real one than the gap without."], "caution": "Some of these results are doubtful; see the notes after them.", "structure": {"cell": {"a": 9.16, "b": 4.489, "c": 10.048, "beta": 105.24}, "sites": [["Ag", "2e", 0.0786, 0.25, 0.0837], ["Ba", "2e", 0.1991, 0.25, 0.7506], ["Y", "2e", 0.6776, 0.25, 0.6593], ["Te", "2e", 0.1018, 0.25, 0.3715], ["Te", "2e", 0.5543, 0.25, 0.3409], ["Te", "2e", 0.7506, 0.25, 0.9733]], "relaxed_in": "r²SCAN+rVV10", "starting_structure": "a calculated one from the Alexandria database"}, "values": {"r²SCAN_gap_without_the_coupling_eV": 0.88, "r²SCAN_gap_with_the_coupling_eV": 0.73, "valence_top_at": "Γ", "conduction_bottom_at": "zone-boundary point k = (0, 0, 0.5)", "valence_spin_splitting_meV": 0, "valence_spin_splitting_coefficient_α_eV_Å": 0, "conduction_spin_splitting_meV": 0, "conduction_spin_splitting_coefficient_α_eV_Å": 0}, "ground_state": {"method": "r²SCAN+rVV10", "program": "dft", "energy_above_hull_meV_per_atom": 8, "magnetic_order": "none"}, "notes_on_the_results": {"notes": ["Without the coupling, the valence edge at Γ has three levels within 544 meV. With it, the second pair of levels there lies 271 meV lower than the first, and the third 756 meV lower. The closest fit to one threefold level has a split-off energy of 456 meV. That doesn't count as a value, since levels so far apart may be unrelated, and fit by chance.", "Without the coupling, the conduction edge isn't a threefold level that lies clear of the other bands, so it gets no split-off energy.", "The remaining notes are on the crystal's structure and ground state.", "The crystal lies 8 meV per atom above another structure of this formula, a measured one (COD 1509226) in space group Cmcm."]}, "run_times": {"this_property": ["r²SCAN single point, 2 runs (12 atoms): 12 s (30 k-points) and 24 s (100 k-points) on 4 vCPUs (AMD EPYC).", "r²SCAN single point with band energies (12 atoms, 60 k-points, bands at 124 k-points): 19 s on 16 vCPUs (AMD EPYC).", "r²SCAN single point with band energies, 2 runs (12 atoms, 60 k-points): 17 s (bands at 10 k-points) and 22 s (bands at 20 k-points) on 4 vCPUs (AMD EPYC).", "r²SCAN+SOC single point with band energies (12 atoms, 36 k-points, with a search for the band edges over many further k-points): 21 s on 16 vCPUs (AMD EPYC).", "Together these used 16 vCPU-minutes."]}}